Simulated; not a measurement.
{"formula": "NdOCl", "space_group": "P4/nmm", "property": "point defect", "of": {"defect": "interstitial O"}, "method": {"name": "HSE06 supercell at one k-point, with the atoms held where r²SCAN left them after a search in PBEsol, and corrected for its size", "program": "VASP 6.6.1, with our DFT code for the band gap and the permittivities, and pydefect 0.10.1 for the correction"}, "notes": ["Charges from +2 to −2 were calculated, in a supercell of 48 atoms whose images lie 10.6 Å apart. There, at one mean-value k-point, away from Γ, VASP relaxed 17 defect structures with PBEsol, and then, with r²SCAN, the best at each charge that the defect held. A relaxation stops, often at its first step in the second functional, once it is predicted to gain under 4 meV more in the first or 8 meV in the second, and that gain is counted. One that runs out of steps may have up to 50 meV left. The size correction (after Kumagai and Oba) uses a static permittivity of 10.1 to 15.4 by axis.", "Each charge's spin was chosen at a k-point that splits degenerate levels, and in PBEsol unless another came close there, so a higher one may be the true one. Only its likeliest places were calculated, so a lower one may have been missed. Only the nearest neighbours are listed, so longer bonds may be left out.", "The remaining notes are on the crystal's structure and ground state.", "Nd is calculated as trivalent, with its 4f electrons held in the core, so their moment and levels are left out. Its PAW file is pslibrary's, regenerated with an added f projector that was set by agreement with VASP.", "The gap in r²SCAN is usually too narrow, but the 4f levels that are left out, above all Pr's and Tb's, can really lie inside a wide gap, and make the real one narrower still."], "caution": "Some of these results are doubtful; see the notes after them.", "values": {"host_band_gap_eV": 6.07, "stable_charges": [2, 0, -1, -2], "transition_levels": [{"charges": "+2/0", "above_valence_band_eV": 0.57, "below_conduction_band_eV": 5.49}, {"charges": "0/-1", "above_valence_band_eV": 3.26, "below_conduction_band_eV": 2.8}, {"charges": "-1/-2", "above_valence_band_eV": 3.28, "below_conduction_band_eV": 2.78}]}, "structure": {"origin_choice": 2, "cell": {"a": 4.051, "c": 6.805}, "sites": [["Nd", "2c", 0.25, 0.25, 0.1739], ["O", "2a", 0.75, 0.25, 0], ["Cl", "2c", 0.25, 0.25, 0.6284]], "relaxed_in": "r²SCAN", "starting_structure": "a measured one from the Crystallography Open Database"}, "ground_state": {"method": "r²SCAN", "program": "our DFT code", "energy_above_hull_meV_per_atom": 0, "magnetic_order_without_4f_moments": "none"}, "notes_on_the_results": {"notes": ["VASP then ran HSE06 on five of the defect's structures and on the perfect cell, with the atoms held. Those are the states that were stable in r²SCAN or might become so, and the hybrid hasn't tested any other charge. The valence-band top is the perfect cell's highest level, moved by r²SCAN's step from its k-point to the true top, and the gap of 6.1 eV is HSE06's by our DFT code. The 4f electrons of Nd are held in the core, so any band edge, level or trapping that they would bring is left out.", "As the Fermi level rises through the gap, the defect's charge goes from +2 to 0, then −1, then −2. (+2/0) lies 0.57 eV above the valence-band top and 5.49 eV below the conduction-band bottom. It takes more than one electron at once (negative U), and there the charge +1 lies 0.52 eV higher. (0/−1) lies 3.26 eV above the valence-band top and 2.80 eV below the conduction-band bottom. (−1/−2) lies 3.28 eV above the valence-band top and 2.78 eV below the conduction-band bottom.", "Counting from the valence-band top, the study from r²SCAN's energies, in the same gap, has (+2/0) at 0.70 eV; (0/−1) at 3.17 eV; (−1/−2) at 3.39 eV.", "At a charge of −2, it has 2 Nd at 2.15 Å, and 2 Cl atoms have moved 0.7 Å away from it. At a charge of −1, with one unpaired electron and 68% of the atoms' spin on one O, it has 1 O at 2.17 Å, 1 Cl at 2.30 Å and 2 Nd at 2.33 Å, and one Cl atom has moved 0.9 Å away from it. At a charge of 0, it has 1 Cl at 1.66 Å. At a charge of +2, it has 2 O at 1.52 Å.", "At a charge of +2, HSE06 leaves a force of 1.7 eV/Å, net of any in the perfect cell, on an atom, so that state might gain up to some tenths of an eV by relaxing.", "The charge −1 is stable by only 0.01 eV, which is within this method's error, so it may not be stable at all. In the study in r²SCAN, the last hole at a charge of +2 is bound hardly more deeply, if at all, than one that traps itself in the perfect crystal, which gains 0.55 eV with its self-interaction avoided. So it may belong or pass to the host, and that charge may not be stable. HSE06 often makes so wide a gap too narrow, by a few tenths of an eV or, in the widest, by over 2 eV, so levels may lie further from one edge or both than is given, and one just inside the true gap may be missed."], "on_the_method": {"known_error": "This sort of defect wasn't checked systematically, but donors' levels deeper than 0.1 eV were 0.3 eV from measured ones on average, and anion vacancies' 0.5 eV."}}, "run_times": {"this_property": ["Our DFT code, r²SCAN single point (6 atoms, 96 k-points): 6 s on 4 vCPUs (AMD EPYC).", "Our DFT code, HSE06 single point with band energies (6 atoms, 75 k-points, bands at 5 k-points): 35 s on 16 vCPUs (AMD EPYC).", "Our DFT code, r²SCAN single point with band energies (6 atoms, 245 k-points, bands at 4 k-points): 8 s on 4 vCPUs (AMD EPYC).", "Our DFT code, r²SCAN DFPT Γ-point phonons, permittivity and Born charges with their ground state (6 atoms, 96 k-points, 384-point k-mesh for the field's response in a reduced basis, 864-point k-mesh for the sum of the electric susceptibility): 1.7 min on 4 vCPUs (Intel Xeon 6975P-C).", "pydefect, finite-size charge corrections, 20 runs: 2 to 3 s each on 4 vCPUs, summing to 44 s.", "Its runs, timed or not, include those on the perfect crystal, and the semilocal search for the defect's structures."]}}